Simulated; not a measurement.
{"formula": "Ba3SrPt2O9", "space_group": "P-3m1", "property": "lattice thermal conductivity", "of": {"temperature_K": 300}, "method": {"name": "harmonic phonons by finite displacements in r²SCAN", "program": "Our DFT code for the forces and phonopy 4.13 for the interpolation, with our own scripts for the force constants and sums", "known_error": "In our tests of r²SCAN, 11 of 136 crystals with a measured structure had an imaginary mode, and in 7 crystals whose lowest mode was at 20i to 73i cm⁻¹, VASP's lay within 9 cm⁻¹ of it."}, "notes": ["The electrons are smeared by 0.15 eV, which weakens any anomaly that comes from the Fermi surface.", "The k-points can move a metal's low modes far: in our tests a denser mesh raised one by half in one metal, and made a large imaginary one real in another.", "The spectrum is that of this magnetic state, and weak moments that the real metal lacks could hide an instability.", "The values leave out spin–orbit coupling.", "The remaining notes are on the crystal's structure and ground state.", "Without a U, r²SCAN can turn an insulating oxide or halide with moments into a metal.", "r²SCAN can give a metal moments that are too large, or that the real one lacks, and can choose the wrong order."], "caution": "Some of these results are doubtful; see the notes after them.", "structure": {"cell": {"a": 5.906, "c": 7.372}, "sites": [["Ba", "1a", 0, 0, 0], ["Ba", "2d", "1/3", "2/3", 0.3194], ["Sr", "1b", 0, 0, 0.5], ["Pt", "2d", "1/3", "2/3", 0.845], ["O", "3e", 0.5, 0, 0], ["O", "6i", 0.1809, 0.8191, 0.6933]], "relaxed_in": "r²SCAN", "starting_structure": "a calculated one from the Alexandria database"}, "values": {"conductivity_W_per_m_K": null}, "ground_state": {"method": "r²SCAN", "program": "our DFT code", "energy_above_hull_meV_per_atom": 36, "magnetic_order": "ferromagnetic"}, "notes_on_the_results": {"notes": ["No conductivity was calculated, since the Boltzmann equation needs every phonon to be real.", "The imaginary modes weren't calculated again with more k-points, although too few can make one where the bands are steep.", "There are imaginary modes at 4 of the 4 wavevectors that were calculated. The lowest calculated mode is 86i cm⁻¹ at A. It has 99% of its kinetic energy on O. O moves furthest. So in r²SCAN the crystal would distort at 0 K, but that functional can invent such a mode in a magnetic metal. In our test it gave a stable ferromagnet (hcp Co) a mode of about 250i cm⁻¹ in two codes, where PBEsol has a real one at 266 cm⁻¹.", "The remaining notes are on the crystal's structure and ground state.", "The Pt ions lie on a symmetry axis and, by a rough count from the net moment, may have their d level partly filled. Uniform strains that split it led to no clearly lower state, but no run started from a Jahn–Teller distortion that alternates from ion to ion. So r²SCAN could have missed a gap that needs such a distortion, or an order of the orbitals or charges.", "The ground state's Fermi level lies about 0.3 eV below a gap of about 1.4 eV, with 2 holes between them for every 15 atoms.", "The moments vanish in a run with spin–orbit coupling, so the magnetic order that is given may exist only without it."]}, "run_times": {"this_property": ["Our DFT code, r²SCAN single point, 53 runs (spin-polarised): from 17 s (15 atoms, 288 k-points) to 2.8 min (30 atoms, 144 k-points) on 16 vCPUs (AMD EPYC), summing to 76 min.", "phonopy, phonon spectrum and thermal properties from given force constants (15 atoms): 2 s on 4 vCPUs (AMD EPYC).", "phonopy, phonon density of states from given force constants (15 atoms): 1 s on 4 vCPUs (AMD EPYC).", "Together these used 20 vCPU-hours."]}}